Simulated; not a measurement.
{"formula": "Sm2SiO4Te", "space_group": "Pbcm", "property": "phonon spectrum", "method": {"name": "harmonic phonons by finite displacements in r²SCAN", "program": "Our DFT code for the forces and phonopy 4.13 for the interpolation, with our own scripts for the force constants and sums", "known_error": "In our tests of r²SCAN on insulators without moments, the highest optical frequency at Γ, without any longitudinal shift, was typically 1.3% from the measured one (91 crystals) and the entropy at 298 K 1.2% (62), with nine in ten within about 6 and 4%, but one soft polar mode was 30% too low."}, "notes": ["The force constants are from frozen waves at 8 distinct wavevectors, on a superlattice that is at least 12 Å across.", "The LO–TO splitting is from Born charges and ε∞ found by perturbation theory in our DFT code with r²SCAN.", "The optical frequencies at Γ are without the shift of the longitudinal modes.", "The sums over the modes are given whether or not the crystal survives to each temperature, and leave out anharmonicity and thermal expansion.", "The sums also lack the part of the 4f electrons that are held in the core.", "An instability between the calculated wavevectors could be missed, as could a weak one to a uniform strain.", "The Debye temperature is that of a Debye spectrum with the same mean frequency, and can lie far from the usual one, which rests on the sound waves.", "The dispersion's lines are in the reciprocal axes of the conventional cell, and run from Γ up to the wave that doubles the primitive cell. A point with * is interpolated, which is least sure for the lowest branches, and can make a real mode imaginary. At ζ = 0 the longitudinal modes have their shift for that direction. Only the lowest and the highest modes are listed, and … stands for the rest.", "Wavevectors q are in the reciprocal axes of the conventional cell.", "Our tests of these vibrations against measurement had no crystal with a partly filled 4f shell in the core.", "The values leave out spin–orbit coupling.", "The remaining notes are on the crystal's structure and ground state.", "Sm is calculated as trivalent, with its 4f electrons held in the core, so their moment and levels are left out. Its PAW file is pslibrary's, regenerated with an added f projector that was set by agreement with VASP.", "Sm's empty 4f level may really lie below the conduction band, and narrow the gap.", "The gap in r²SCAN is usually too narrow, unless a real 4f level lies inside it.", "The ground state's values with spin–orbit coupling are our DFT code's without it, plus the changes that VASP finds in r²SCAN, since our DFT code can't add it with our PAW files that hold 4f electrons in the core."], "structure": {"cell": {"a": 6.239, "b": 7.13, "c": 11.138}, "sites": [["Sm", "4c", 0.1113, 0.25, 0], ["Sm", "4d", 0.388, 0.537, 0.25], ["Si", "4c", 0.6125, 0.25, 0], ["O", "8e", 0.2308, 0.5754, 0.0352], ["O", "8e", 0.4492, 0.2324, 0.6159], ["Te", "4d", 0.0963, 0.9173, 0.25]], "relaxed_in": "r²SCAN", "starting_structure": "a measured one from the Crystallography Open Database"}, "values": {"has_imaginary_modes": false, "highest_frequency_cm-1": 970, "optical_frequencies_at_gamma_cm-1": [41, 54, 55, 59, 67, 81, 86, 96, 97, 103, 104, 105, 106, 106, 108, 110, 110, 113, 116, 118, 118, 121, 122, 125, 133, 140, 141, 141, 141, 145, 159, 162, 172, 198, 207, 213, 222, 223, 236, 236, 240, 243, 246, 246, 266, 268, 269, 272, 275, 278, 294, 298, 300, 311, 328, 351, 354, 356, 357, 363, 377, 415, 436, 439, 447, 453, 455, 489, 512, 514, 517, 523, 539, 548, 549, 550, 570, 806, 813, 819, 821, 822, 824, 839, 839, 903, 908, 912, 913, 914, 916, 917, 945], "highest_longitudinal_frequency_at_gamma_cm-1": 963, "frequencies_at_zone_boundary_cm-1": {"q = (0, 0, 1/2)": [39, 39, 42, 42, 53, 53, 66, 66, 75, 75, 96, 96, 104, 104, 105, 105, 107, 107, 108, 108, 111, 111, 120, 120, 132, 132, 137, 137, 140, 140, 142, 142, 145, 145, 166, 166, 203, 203, 217, 217, 229, 229, 243, 243, 245, 245, 265, 265, 276, 276, 280, 280, 286, 286, 300, 300, 319, 319, 353, 353, 358, 358, 371, 371, 437, 437, 445, 445, 450, 450, 499, 499, 518, 518, 540, 540, 550, 550, 561, 561, 817, 817, 820, 820, 830, 830, 837, 837, 907, 907, 914, 914, 915, 915, 940, 940], "q = (1/2, 0, 0)": [40, 45, 59, 64, 68, 69, 71, 74, 78, 89, 92, 96, 98, 99, 104, 106, 109, 118, 118, 119, 122, 123, 124, 125, 129, 139, 140, 140, 141, 142, 150, 158, 161, 177, 180, 186, 195, 203, 211, 218, 220, 231, 236, 250, 253, 253, 255, 261, 262, 264, 278, 286, 290, 293, 293, 307, 315, 332, 345, 352, 355, 356, 358, 358, 421, 421, 424, 439, 440, 470, 472, 498, 516, 523, 525, 546, 553, 569, 570, 571, 807, 813, 819, 821, 824, 827, 834, 836, 894, 905, 909, 911, 913, 924, 928, 970], "q = (1/2, 0, 1/2)": [45, 45, 63, 63, 70, 70, 81, 81, 82, 82, 91, 91, 105, 105, 110, 110, 110, 110, 112, 112, 120, 120, 128, 128, 134, 134, 142, 142, 144, 144, 149, 149, 171, 171, 175, 175, 200, 200, 216, 216, 224, 224, 243, 243, 257, 257, 260, 260, 269, 269, 276, 276, 289, 289, 298, 298, 323, 323, 352, 352, 353, 353, 358, 358, 422, 422, 430, 430, 457, 457, 484, 484, 520, 520, 537, 537, 561, 561, 570, 570, 815, 815, 819, 819, 825, 825, 831, 831, 898, 898, 910, 910, 920, 920, 945, 945], "q = (0, 1/2, 0)": [52, 52, 64, 64, 76, 76, 82, 82, 85, 85, 87, 87, 92, 92, 95, 95, 107, 107, 108, 108, 110, 110, 122, 122, 123, 123, 129, 129, 140, 140, 150, 150, 152, 152, 153, 153, 215, 215, 233, 233, 235, 235, 239, 239, 245, 245, 250, 250, 269, 269, 277, 277, 294, 294, 301, 301, 314, 314, 334, 334, 358, 358, 367, 367, 434, 434, 451, 451, 468, 468, 492, 492, 512, 512, 532, 532, 548, 548, 562, 562, 815, 815, 817, 817, 822, 822, 850, 850, 900, 900, 907, 907, 922, 922, 941, 941], "q = (0, 1/2, 1/2)": [59, 59, 59, 59, 71, 71, 71, 71, 85, 85, 85, 85, 96, 96, 96, 96, 110, 110, 110, 110, 117, 117, 117, 117, 130, 130, 130, 130, 141, 141, 141, 141, 153, 153, 153, 153, 225, 225, 225, 225, 238, 238, 238, 238, 244, 244, 244, 244, 271, 271, 271, 271, 296, 296, 296, 296, 324, 324, 324, 324, 365, 365, 365, 365, 441, 441, 441, 441, 481, 481, 481, 481, 524, 524, 524, 524, 555, 555, 555, 555, 818, 818, 818, 818, 834, 834, 834, 834, 904, 904, 904, 904, 932, 932, 932, 932], "q = (1/2, 1/2, 1/2)": [62, 62, 62, 62, 82, 82, 82, 82, 96, 96, 96, 96, 99, 99, 99, 99, 106, 106, 106, 106, 123, 123, 123, 123, 138, 138, 138, 138, 151, 151, 151, 151, 175, 175, 175, 175, 209, 209, 209, 209, 237, 237, 237, 237, 251, 251, 251, 251, 271, 271, 271, 271, 301, 301, 301, 301, 323, 323, 323, 323, 352, 352, 352, 352, 436, 436, 436, 436, 467, 467, 467, 467, 534, 534, 534, 534, 562, 562, 562, 562, 818, 818, 818, 818, 829, 829, 829, 829, 899, 899, 899, 899, 936, 936, 936, 936], "q = (1/2, 1/2, 0)": [63, 63, 66, 66, 76, 76, 84, 84, 90, 90, 96, 96, 96, 96, 100, 100, 107, 107, 114, 114, 115, 115, 131, 131, 132, 132, 141, 141, 146, 146, 155, 155, 172, 172, 176, 176, 204, 204, 218, 218, 233, 233, 239, 239, 246, 246, 255, 255, 267, 267, 273, 273, 298, 298, 306, 306, 312, 312, 332, 332, 349, 349, 356, 356, 430, 430, 443, 443, 456, 456, 479, 479, 518, 518, 547, 547, 556, 556, 565, 565, 815, 815, 816, 816, 824, 824, 839, 839, 896, 896, 903, 903, 929, 929, 943, 943]}, "dispersion_cm-1": {"(ζ, 0, 0)": {"ζ = 0": [0, 0, 0, 41, 54, 55, 59, 67, 81, 86, 96, 97, 103, 104, 105, 106, 106, "…", 913, 913, 917, 945, 963], "ζ = 1/4*": [35, 37, 41, 47, 58, 63, 73, 73, 82, 92, 93, 95, 98, 99, 102, 105, "…", 913, 914, 922, 933, 967], "ζ = 1/2": [40, 45, 59, 64, 68, 69, 71, 74, 78, 89, 93, 96, 98, 99, 104, "…", 911, 913, 924, 928, 970]}, "(0, ζ, 0)": {"ζ = 0": [0, 0, 0, 41, 54, 59, 67, 71, 81, 86, 96, 97, 103, 104, 105, 106, 106, "…", 913, 913, 916, 917, 956], "ζ = 1/4*": [32, 34, 55, 57, 59, 67, 71, 77, 81, 86, 91, 97, 99, 100, 101, "…", 911, 914, 921, 930, 950], "ζ = 1/2": [52, 52, 64, 64, 76, 76, 82, 82, 85, 85, 87, 87, 92, 92, 95, 95, 107, 107, 108, 108, 110, 110, 122, 122, 123, 123, 129, 129, 140, 140, "…", 850, 850, 900, 900, 907, 907, 922, 922, 941, 941]}, "(0, 0, ζ)": {"ζ = 0": [0, 0, 0, 52, 54, 55, 59, 67, 81, 86, 96, 97, 103, 104, 105, 106, 106, "…", 913, 916, 917, 934, 945], "ζ = 1/4*": [21, 21, 37, 50, 55, 58, 59, 60, 72, 95, 96, 98, 98, 99, 105, 107, "…", 914, 916, 917, 936, 943], "ζ = 1/2": [39, 39, 42, 42, 53, 53, 66, 66, 75, 75, 97, 97, 104, 104, 105, 105, 107, 107, 107, 107, 111, 111, 120, 120, 132, 132, 137, 137, 140, 140, "…", 837, 837, 907, 907, 914, 914, 915, 915, 940, 940]}}, "density_of_states": {"bin_width_cm-1": 50, "percent_of_modes": [1, 13, 19, 5, 10, 10, 5, 4, 4, 4, 5, 4, 0, 0, 0, 0, 8, 1, 7, 0]}, "mean_frequency_cm-1": 351, "mean_frequency_by_element_cm-1": {"Sm": 123, "Si": 576, "O": 470, "Te": 110}, "debye_temperature_of_the_mean_frequency_K": 674, "widest_gap_cm-1": 235, "branch_groups": [{"branches": 36, "range_cm-1": [0, 186], "kinetic_energy_percent": {"Sm": 63, "Te": 32}}, {"branches": 28, "range_cm-1": [194, 377], "kinetic_energy_percent": {"O": 80, "Si": 13}}, {"branches": 16, "range_cm-1": [415, 571], "kinetic_energy_percent": {"O": 84, "Si": 15}}, {"branches": 8, "range_cm-1": [806, 864], "kinetic_energy_percent": {"O": 79, "Si": 21}}, {"branches": 8, "range_cm-1": [894, 970], "kinetic_energy_percent": {"O": 56, "Si": 44}}], "zero_point_energy_meV_per_atom": 65.3, "vibrational_free_energy_meV_per_atom": {"50 K": 65, "100 K": 62, "200 K": 50, "298 K": 30, "600 K": -69, "1000 K": -255}, "vibrational_entropy_J_per_K_mol_atoms": {"50 K": 2.4, "100 K": 7.4, "200 K": 16.4, "298 K": 23.4, "600 K": 38.3, "1000 K": 50.3}, "isochoric_heat_capacity_J_per_K_mol_atoms": {"50 K": 4.7, "100 K": 10.0, "200 K": 16.0, "298 K": 19.1, "600 K": 22.9, "1000 K": 24.1}, "isochoric_specific_heat_at_298_K_J_per_g_K": 0.294, "mean_on_site_force_constant_N_per_m": {"Sm": 164, "Si": 694, "O": 261, "Te": 104}, "rms_displacement_along_one_axis_at_298_K_Å": {"Sm": 0.076, "Si": 0.063, "O": 0.079, "Te": 0.084}, "rms_displacement_along_one_axis_at_0_K_Å": {"Sm": 0.033, "Si": 0.04, "O": 0.055, "Te": 0.037}, "rms_displacement_by_axis_at_298_K_Å": {"Sm": {"a": 0.068, "b": 0.075, "c": 0.084}, "Si": {"a": 0.06, "b": 0.065, "c": 0.063}, "O": {"a": 0.077, "b": 0.08, "c": 0.08}, "Te": {"a": 0.073, "b": 0.092, "c": 0.085}}}, "ground_state": {"method": "r²SCAN", "program": "our DFT code", "energy_above_hull_meV_per_atom": 0, "magnetic_order_without_4f_moments": "none"}, "notes_on_the_results": {"notes": ["The zone's boundary is listed only where a wave doubles the cell. The softest mode there has 58% of its kinetic energy on Sm and 29% on Te, and moves the atoms mostly along b."]}, "run_times": {"this_property": ["Our DFT code, r²SCAN single point, 119 runs: from 20 s (32 atoms, 64 k-points) to 3.7 min (64 atoms, 32 k-points) on 16 vCPUs, summing to 3.1 h.", "Our DFT code, r²SCAN DFPT permittivity and Born charges with their ground state (32 atoms, 36 k-points, 256-point k-mesh for the field's response in a reduced basis): 8.4 min on 16 vCPUs (Intel Xeon).", "phonopy, phonon spectrum and thermal properties from given force constants (32 atoms): 6 s on 4 vCPUs (AMD EPYC).", "phonopy, phonon density of states from given force constants (32 atoms): 3 s on 4 vCPUs (AMD EPYC).", "phonopy, phonon dispersion from given force constants (32 atoms): 2 s on 4 vCPUs (AMD EPYC).", "Together these used 52 vCPU-hours."]}}